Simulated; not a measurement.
{"formula": "C6H4INS2", "space_group": "P2_12_12_1", "property": "Bader charges", "method": {"name": "r²SCAN+rVV10, with Bader's analysis of the density", "program": "our DFT code", "known_error": "In our tests on over 100 crystals, our DFT code's and VASP's mean charges of an element differed by 0.01 e in the median, and by about 0.3 e at most, in perchlorates, where our DFT code's match a calculation with all the electrons."}, "notes": ["Sites are numbered by element in the order of the structure's list, and are given only where an element's atoms differ by 0.05 e or more.", "A Bader charge is not an oxidation state: in a salt it's usually smaller, and in an alloy it also counts how the atoms share the space.", "Our own script averages the atoms' charges, and gives any maximum of the density on a bond between two like atoms of a non-metal or metalloid to those atoms.", "The values leave out spin–orbit coupling.", "The remaining notes are on the crystal's structure and ground state.", "With spin–orbit coupling a gap in r²SCAN+rVV10 is usually too narrow, so it needn't be nearer the real one than the gap without."], "caution": "The crystal's structure or ground state is in some doubt; see the notes after the results.", "structure": {"cell": {"a": 5.12, "b": 9.253, "c": 16.607}, "sites": [["C", "4a", 0.0481, 0.0312, 0.4601], ["C", "4a", 0.0265, 0.2198, 0.3257], ["C", "4a", 0.1428, 0.7354, 0.1101], ["C", "4a", 0.1336, 0.6412, 0.0438], ["C", "4a", 0.2083, 0.1069, 0.3285], ["C", "4a", 0.2221, 0.0152, 0.396], ["H", "4a", 0.0533, 0.9574, 0.5107], ["H", "4a", 0.0209, 0.2917, 0.2744], ["H", "4a", 0.2714, 0.6536, 0.9947], ["H", "4a", 0.2842, 0.8226, 0.1109], ["N", "4a", 0.074, 0.5705, 0.6989], ["S", "4a", 0.0407, 0.1172, 0.8868], ["S", "4a", 0.0704, 0.9384, 0.7542], ["I", "4a", 0.037, 0.6328, 0.3967]], "relaxed_in": "r²SCAN+rVV10", "starting_structure": "a measured one from the Crystallography Open Database"}, "values": {"mean_charges_e": {"C": -0.08, "H": 0.1, "N": -1.39, "S": 0.98, "I": -0.5}, "charges_of_unlike_sites_e": {"C1": 0.01, "C2": 0.02, "C3": -0.02, "C4": -0.03, "C5": -0.23, "C6": -0.22, "S1": 1.05, "S2": 0.92}, "mean_basin_volumes_Å3": {"C": 10.8, "H": 6.4, "N": 16.9, "S": 20.1, "I": 48.5}}, "ground_state": {"method": "r²SCAN+rVV10", "program": "our DFT code", "energy_above_hull_meV_per_atom": 327, "magnetic_order": "none"}, "notes_on_the_results": {"notes": ["The remaining notes are on the crystal's structure and ground state.", "In our tests on crystals of molecules, so narrow a gap in r²SCAN+rVV10 was typically 25 to 40% narrower than HSE06's, which may itself be too narrow."]}, "run_times": {"this_property": ["Our DFT code, r²SCAN+rVV10 single point with Bader charges (56 atoms, 60 k-points): 56 s on 16 vCPUs (Intel Xeon)."]}}